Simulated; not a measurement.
{"formula": "HgTe", "space_group": "P6_3mc", "property": "Bader charges", "method": {"name": "r²SCAN+rVV10, with Bader's analysis of the density", "program": "our DFT code", "known_error": "In our tests on over 100 crystals, our DFT code's and VASP's mean charges of an element differed by 0.01 e in the median, and by about 0.3 e at most, in perchlorates, where our DFT code's match a calculation with all the electrons."}, "notes": ["A Bader charge is not an oxidation state: in a salt it's usually smaller, and in an alloy it also counts how the atoms share the space.", "Our own script averages the atoms' charges, and gives any maximum of the density on a bond between two like atoms of a non-metal or metalloid to those atoms.", "Electrons between the atoms, as in an electride, count as an atom's unless the density has a maximum there.", "The values leave out spin–orbit coupling."], "caution": "The crystal's structure or ground state is in some doubt; see the notes after the results.", "structure": {"cell": {"a": 4.606, "c": 7.571}, "sites": [["Hg", "2b", "1/3", "2/3", 0], ["Te", "2b", "1/3", "2/3", 0.3741]], "relaxed_in": "r²SCAN+rVV10", "starting_structure": "a calculated one from the Alexandria database"}, "values": {"mean_charges_e": {"Hg": 0.17, "Te": -0.17}, "mean_basin_volumes_Å3": {"Hg": 29.9, "Te": 39.5}}, "ground_state": {"method": "r²SCAN+rVV10", "program": "our DFT code", "energy_above_hull_meV_per_atom": 8, "magnetic_order": "none"}, "notes_on_the_results": {"notes": ["The remaining notes are on the crystal's structure and ground state.", "The crystal lies 8 meV per atom above another structure of this formula, a measured one (COD 1537778) in space group F-43m.", "The ground state's bands, in r²SCAN+rVV10, touch or overlap only slightly, and that functional can close a real gap."]}, "run_times": {"this_property": ["Our DFT code, r²SCAN+rVV10 single point with Bader charges (4 atoms, 2,025 k-points): 30 s on 4 vCPUs (AMD EPYC)."]}}